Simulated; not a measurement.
{"formula": "CaMgO2", "space_group": "Pnma", "property": "orbital make-up of the electronic states", "method": {"name": "r²SCAN, with Löwdin's projections of the states", "program": "our DFT code", "known_error": "In our tests on 61 crystals, our DFT code and VASP agreed within 0.05 eV on a centre and 1 point on a share nine times in ten, but another choice of orbitals often changes a share by 10 to 60% of itself, and typically moves a centre by 0.1 eV, or by 0.3 for an early metal's d and 0.7 for a metal's p."}, "notes": ["Our DFT code projects the states on free atoms' orbitals, made orthogonal by Löwdin's method, and our own script averages over energy, so counts and shares are approximate.", "A shell's centre is the mean energy of the middle 80% of its filled states, over all its element's atoms, and its marks are the means around their 10% and 90% points. Its count includes its share of the bonds, so a formally empty shell has one too.", "What a shell has below the lowest energy that is counted, as in the 2s bands of N, O and F, is left out, so its count can be short.", "Energies are from the valence-band top, and states are counted down to −12 eV. A shell may have gaps between its marks, so its centre is a mean and needn't be a level. Weight in a distant band can pull a mark far out, and the centre too.", "The shares of the highest filled and the lowest empty state are means over any states that are degenerate with them. Those within 0.3 eV can differ, since a flatter band nearby can outweigh that state.", "The empty d shell of Ca is projected on for the shares, and not for the counts.", "The d shell of Ca is wide enough to take in part of the neighbours' states, so its weight in the filled states can be too high.", "The remaining notes are on the crystal's structure and ground state.", "The gap in r²SCAN is typically 20 to 30% too narrow, by our tests."], "caution": "Some of these results are doubtful; see the notes after them.", "structure": {"cell": {"a": 5.503, "b": 3.222, "c": 10.611}, "sites": [["Ca", "4c", 0.095, 0.25, 0.1413], ["Mg", "4c", 0.4057, 0.25, 0.8918], ["O", "4c", 0.1436, 0.25, 0.7526], ["O", "4c", 0.223, 0.25, 0.4856]], "relaxed_in": "r²SCAN", "starting_structure": "a calculated one from the Open Quantum Materials Database"}, "values": {"filled_shells": {"O 2p": {"electrons_per_atom": 5.5, "centre_eV": -1.95, "lower_mark_eV": -3.5, "upper_mark_eV": -0.8}}, "shares_within_0.3_eV_of_the_valence_band_top_percent": {"O 2p": 94, "Ca 3d": 4, "the rest": 2}, "shares_within_0.3_eV_of_the_conduction_band_bottom_percent": {"Ca 3d": 29, "O 2p": 5, "the rest": 65}, "shares_of_the_highest_filled_state_percent": {"O 2p": 96, "Ca 3d": 2, "the rest": 2}, "shares_of_the_lowest_empty_state_percent": {"Ca 3d": 15, "O 2p": 3, "the rest": 82}}, "ground_state": {"method": "r²SCAN", "program": "our DFT code", "energy_above_hull_meV_per_atom": 102, "magnetic_order": "none"}, "notes_on_the_results": {"notes": ["The rest of the states lies in shells that aren't named, such as most elements' outer s, or in no orbital, as between the atoms. At the conduction-band bottom it is so large that the named shells are a poor description. Most metals' empty p shells aren't projected on, so their neighbours' counts and shares take in part of that weight."]}, "run_times": {"this_property": ["Our DFT code, r²SCAN single point with density of states, 2 runs (16 atoms, 120 k-points, 1,020-point k-mesh for the density of states): 19 to 20 s each on 16 vCPUs (AMD EPYC).", "Of these, the runs added for the analysis of the shells (methods run: r²SCAN) used 5.1 vCPU-minutes.", "Of these, the runs added for the analysis of the band edges (methods run: r²SCAN) used 5.3 vCPU-minutes.", "A calculation may also rest on runs that weren't added for it."]}}